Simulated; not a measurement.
{"formula": "LaMg2InSn", "space_group": "Cmcm", "property": "optical response and colour of a metal", "method": {"name": "r²SCAN", "program": "dft", "known_error": "In our tests on 21 metals, its reflectance near 633 nm missed the measured one by 4 percentage points in the median, but by 19 to 28 in copper, TiN and AuAl₂, and in an earlier test by 38 in VN."}, "notes": ["The spectrum is that of independent particles, without local fields or spin–orbit coupling. The free electrons' damping isn't calculated, but taken as 0.1 eV. The transitions between bands are smeared by 0.1 eV, and their lifetimes, which would smooth peaks and dips, are left out.", "A reflectance is a flat surface's at normal incidence, and the colour is that of its mirror reflection in daylight. They and ε are means over polarisations. The film is free-standing and has that mean ε, and the sunlight is AM1.5G. The sphere is far smaller than the wavelength, and a value for a range is a mean over photon energy.", "r²SCAN misplaces the f levels of La, so the transitions from or to them are unreliable.", "The lowest plasmon is taken as the first energy at which ε₁ rises through zero with an ε₂ under 2, or under 5 if that zero is sharp. The strongest peak of energy loss can lie far higher. Over 8 eV ε₁ often grazes zero, so the plasmon can be many eV wide, and another zero could have counted. Its energy hasn't been tested against measurement."], "values": {"unscreened_plasma_energy_of_free_electrons_eV": 3.13, "least_unscreened_plasma_energy_over_polarisations_eV": 2.94, "polarisation_of_plasmon_and_onset": "none, as they are those of the mean ε", "lowest_plasmon_eV": 12.04, "interband_onset_eV": null, "reflectance_percent": {"450 nm": 59, "550 nm": 63, "633 nm": 65, "650 nm": 65}, "permittivity_at_633_nm": {"ε1": -9.2, "ε2": 25}, "interband_ε2": {"0.5 eV": 37, "0.75 eV": 45, "1 eV": 57, "1.25 eV": 53, "1.5 eV": 35, "2 eV": 24, "3 eV": 14, "5 eV": 5.0}, "plasmonic_quality_−ε1/ε2_at_633_nm": 0.37, "colour_CIELAB": {"L*": 83, "a*": 0, "b*": 3, "C*": 3}, "sunlight_absorbed_by_an_opaque_piece_percent": 36, "daylight_through_a_10_nm_film_percent": 20, "width_of_hyperbolic_range_eV": 0.0, "absorption_of_a_small_sphere_in_water_um2_per_um3": {"400 to 700 nm": 14, "700 to 1350 nm": 3.5}, "mean_interband_ε2_from_800_to_2500_nm": 47}, "structure": {"cell": {"a": 4.792, "b": 11.338, "c": 9.691}, "sites": [["La", "4c", 0, 0.4482, 0.25], ["Mg", "8f", 0, 0.2658, 0.5859], ["In", "4a", 0, 0, 0], ["Sn", "4c", 0, 0.1658, 0.25]], "relaxed_in": "r²SCAN", "starting_structure": "a calculated one from the Alexandria database"}, "ground_state": {"method": "r²SCAN", "program": "dft", "energy_above_hull_meV_per_atom": 101, "magnetic_order": "none"}, "notes_on_the_results": {"notes": ["The free electrons' plasma energy is 3.13 eV (2.9 along a, 3.3 along b and 3.2 along c). The mean ε₁ first rises through zero at 0.44 eV, but with an ε₂ of 50 that is too damped to count as a plasmon. The lowest zero that is sharp, or has little loss, is the plasmon at 12.04 eV.", "Up to 8 eV, the mean ε₂ of the transitions between bands has a local peak of 58 at 1.1 eV. It is already over 1 at 0.3 eV, the lowest energy that is looked at, so no onset is given. A clear window, in which it stays under 1 just above the plasmon, is looked for only where the plasmon lies under 5 eV.", "At 633 nm, by axis, ε is 2.2 + 23i along a, −13 + 25i along b and −17 + 27i along c. Depending on the polarisation, it reflects 55% along a, 68% along b and 71% along c, a contrast of 17 points by the unrounded values.", "The absorption of a small sphere of it in water has no strong, clear peak between 0.5 and 5 eV, but rises to 91 μm² per μm³ by 5 eV. The sphere's plasmon needs ε₁ near −3.5 and a small ε₂.", "From 1.13 eV to 2.18 eV, ε₁ is negative for one polarisation and positive for another, and that is the widest of several such stretches. But to count as hyperbolic it has to be larger in size than ε₂ in both, and no such range is 0.05 eV wide. Within that stretch it comes nearest at 1.24 eV, where ε is 7.5 + 36i along a, −1.3 + 57i along b and −14 + 69i along c."]}, "run_times": {"this_property": ["r²SCAN single point with independent-particle optics (10 atoms, 240 k-points, 60-point k-mesh for the optics, 157 bands, k·p interpolation between the k-points): 2.6 min on 4 vCPUs (Intel Xeon)."]}}